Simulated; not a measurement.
{"formula": "Cr2FeCo9", "space_group": "P4/mmm", "property": "orbital make-up of the electronic states", "method": {"name": "r²SCAN, with Löwdin's projections of the states", "program": "our DFT code", "known_error": "In our tests on 61 crystals, our DFT code and VASP agreed within 0.05 eV on a centre and 1 point on a share nine times in ten, but another choice of orbitals often changes a share by 10 to 60% of itself, and typically moves a centre by 0.1 eV, or by 0.3 for an early metal's d and 0.7 for a metal's p."}, "notes": ["Our DFT code projects the states on free atoms' orbitals, made orthogonal by Löwdin's method, and our own script averages over energy, so counts and shares are approximate.", "A shell's centre is the mean energy of the middle 80% of its filled states, over all its element's atoms, and its marks are the means around their 10% and 90% points. Its count includes its share of the bonds, so a formally empty shell has one too.", "Energies are from the Fermi level, and states are counted down to −12 eV, or −17 for Cr 3d. A shell may have gaps between its marks, so its centre is a mean and needn't be a level. Weight in a distant band can pull a mark far out, and the centre too.", "Densities of states are of both spins, and are converged to about 5%, except beside narrow peaks and in dips. Those at the Fermi level are averaged over about 0.1 eV, so beside a steep edge they take in its tail.", "The rest of the states lies in shells that aren't named, such as most elements' outer s, or in no orbital, as between the atoms. Most metals' empty p shells aren't projected on, so their neighbours' counts and shares take in part of that weight.", "The remaining notes are on the crystal's structure and ground state.", "r²SCAN puts the magnetic metals Cr, Fe and Co too low in energy beside many of their compounds, so one that has been made can seem unstable, most of all where that element is among its competing phases.", "r²SCAN can give a metal moments that are too large, or that the real one lacks, and can choose the wrong order."], "values": {"filled_shells": {"Cr 3d": {"electrons_per_atom": 5.0, "centre_eV": -2.87, "lower_mark_eV": -4.9, "upper_mark_eV": -0.7}, "Fe 3d": {"electrons_per_atom": 6.7, "centre_eV": -3.08, "lower_mark_eV": -5.2, "upper_mark_eV": -1.0}, "Co 3d": {"electrons_per_atom": 7.8, "centre_eV": -2.72, "lower_mark_eV": -4.7, "upper_mark_eV": -0.9}}, "states_at_the_fermi_level_per_eV_per_atom": 0.84, "mean_states_per_eV_per_atom_in_ranges_from_the_fermi_level": {"−1.5 to 0 eV": 1.1, "−0.3 to 0 eV": 0.88, "0 to 0.3 eV": 0.9, "0 to 1.5 eV": 1.19}, "shares_at_the_fermi_level_percent": {"Co 3d": 77, "Cr 3d": 12, "Fe 3d": 5, "the rest": 7}, "states_at_the_fermi_level_per_eV_per_atom_of_its_element": {"Cr 3d": 0.59, "Fe 3d": 0.46, "Co 3d": 0.86}}, "structure": {"cell": {"a": 3.537, "c": 10.644}, "sites": [["Cr", "2g", 0, 0, 0.3325], ["Fe", "1a", 0, 0, 0], ["Co", "1c", 0.5, 0.5, 0], ["Co", "2e", 0, 0.5, 0.5], ["Co", "2h", 0.5, 0.5, 0.3332], ["Co", "4i", 0, 0.5, 0.167]], "relaxed_in": "r²SCAN", "starting_structure": "a calculated one from the Alexandria database"}, "ground_state": {"method": "r²SCAN", "program": "our DFT code", "energy_above_hull_meV_per_atom": 157, "magnetic_order": "ferrimagnetic"}, "notes_on_the_results": {"notes": ["Within 1.5 eV of the Fermi level the density of states, per eV and atom and averaged over about 0.1 eV, is highest (1.67) at +1.00 eV. Within 1.5 eV of the Fermi level it is lowest (0.81) at −0.60 eV."]}, "run_times": {"this_property": ["Our DFT code, r²SCAN single point with density of states (12 atoms, 400 k-points, 2,527-point k-mesh for the density of states, spin-polarised): 68 s on 16 vCPUs (AMD EPYC)."]}}